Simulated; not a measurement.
{"formula": "Sc2TeO6", "space_group": "P321", "property": "elastic stiffness", "method": {"name": "r²SCAN, from the stresses under strains of about 1% with the atoms relaxed, at 0 K", "program": "dft", "known_error": "In our tests of r²SCAN on semiconductors and insulators without moments, the bulk modulus was typically 6% from the measured one (167 crystals), and the shear modulus 4%, mostly too high (57)."}, "notes": ["The constants are the independent ones, in Voigt's notation, with x along a and y in the plane of a and b.", "The first three moduli are a polycrystal's, as Hill's means of Reuss's and Voigt's bounds, and they give the sound speeds and the Debye temperature. The hydrostatic bulk modulus is a single crystal's, in the limit of zero pressure. The minimum conductivity is Cahill's estimate of what vibrations alone would carry in the same solid fully disordered, at high temperature, and isn't the crystal's.", "An elastically stable crystal can still have unstable vibrations.", "The values leave out spin–orbit coupling.", "The remaining notes are on the crystal's structure and ground state.", "The gap in r²SCAN is typically 20 to 30% too narrow, by our tests."], "structure": {"cell": {"a": 8.762, "c": 4.81}, "sites": [["Sc", "3e", 0.3708, 0, 0], ["Sc", "3f", 0.7064, 0, 0.5], ["Te", "1a", 0, 0, 0], ["Te", "2d", "1/3", "2/3", 0.4972], ["O", "6g", 0.0904, 0.2098, 0.2192], ["O", "6g", 0.1244, 0.5806, 0.2735], ["O", "6g", 0.2226, 0.4562, 0.7206]], "relaxed_in": "r²SCAN", "starting_structure": "a calculated one from the Materials Project"}, "values": {"bulk_modulus_GPa": 168, "shear_modulus_GPa": 73.1, "young_modulus_GPa": 191, "poisson_ratio": 0.31, "elastically_stable": true, "elastic_constants_GPa": {"C11": 270, "C12": 115, "C13": 129, "C33": 224, "C44": 81.5, "C14": -1.5}, "density_g_per_cm3": 4.88, "hydrostatic_bulk_modulus_GPa": 167, "bulk_modulus_bounds_GPa": [167, 168], "shear_modulus_bounds_GPa": [72.1, 74.1], "universal_anisotropy_index": 0.15, "bulk_over_shear_modulus": 2.3, "young_moduli_along_x_y_z_GPa": [187, 187, 138], "linear_compressibilities_along_x_y_z_per_TPa": [1.79, 1.79, 2.39], "longitudinal_sound_speed_km_per_s": 7.37, "transverse_sound_speed_km_per_s": 3.87, "mean_sound_speed_km_per_s": 4.33, "debye_temperature_K": 565, "minimum_lattice_thermal_conductivity_W_per_m_K": 1.6}, "ground_state": {"method": "r²SCAN", "program": "dft", "energy_above_hull_meV_per_atom": 0, "magnetic_order": "none"}, "run_times": {"this_property": ["r²SCAN relaxation in a fixed cell for the elastic constants, 5 runs (27 atoms, 72 k-points): from 14 s (3 steps) to 41 s (5 steps) on 16 vCPUs (AMD EPYC), summing to 2.7 min."]}}